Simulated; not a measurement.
{"formula": "BaSrIn2", "space_group": "Pmm2", "property": "optical response and colour of a metal", "method": {"name": "r²SCAN", "program": "dft", "known_error": "In our tests on 21 metals, its reflectance near 633 nm missed the measured one by 4 percentage points in the median, but by 19 to 28 in copper, TiN and AuAl₂, and in an earlier test by 38 in VN."}, "notes": ["The spectrum is that of independent particles, without local fields or spin–orbit coupling. The free electrons' damping isn't calculated, but taken as 0.1 eV. The transitions between bands are smeared by 0.1 eV, and their lifetimes, which would smooth peaks and dips, are left out.", "A reflectance is a flat surface's at normal incidence, and the colour is that of its mirror reflection in daylight. They and ε are means over polarisations. The film is free-standing and has that mean ε, and the sunlight is AM1.5G. The sphere is far smaller than the wavelength, and a value for a range is a mean over photon energy. The dip is the lowest clear local minimum from 390 to 750 nm, and its place is only rough.", "The lowest plasmon is taken as the first energy at which ε₁ rises through zero with an ε₂ under 2, or under 5 if that zero is sharp. The strongest peak of energy loss can lie far higher. Over 8 eV ε₁ often grazes zero, so the plasmon can be many eV wide, and another zero could have counted. Its energy hasn't been tested against measurement."], "caution": "The crystal's structure or ground state is in some doubt; see the notes after the results.", "values": {"unscreened_plasma_energy_of_free_electrons_eV": 3.68, "least_unscreened_plasma_energy_over_polarisations_eV": 2.46, "polarisation_of_plasmon_and_onset": "along a", "lowest_plasmon_eV": 9.87, "interband_onset_eV": null, "reflectance_percent": {"450 nm": 61, "550 nm": 57, "633 nm": 52, "650 nm": 51}, "permittivity_at_633_nm": {"ε1": 0.91, "ε2": 19}, "dip_in_reflectance": {"wavelength_nm": 690, "reflectance_percent": 51}, "interband_ε2": {"0.5 eV": 18, "0.75 eV": 26, "1 eV": 30, "1.25 eV": 26, "1.5 eV": 18, "2 eV": 19, "3 eV": 8.7, "5 eV": 3.3}, "colour_CIELAB": {"L*": 80, "a*": -2, "b*": -3, "C*": 4}, "sunlight_absorbed_by_an_opaque_piece_percent": 42, "daylight_through_a_10_nm_film_percent": 24, "width_of_hyperbolic_range_eV": 0.0, "absorption_of_a_small_sphere_in_water_um2_per_um3": {"400 to 700 nm": 20, "700 to 1350 nm": 6.7}, "mean_interband_ε2_from_800_to_2500_nm": 25}, "structure": {"cell": {"a": 4.143, "b": 5.55, "c": 6.149}, "sites": [["Ba", "1a", 0, 0, 0], ["Sr", "1b", 0, 0.5, 0.413], ["In", "1c", 0.5, 0, 0.5263], ["In", "1d", 0.5, 0.5, 0.8647]], "relaxed_in": "r²SCAN", "starting_structure": "a calculated one from the Alexandria database"}, "ground_state": {"method": "r²SCAN", "program": "dft", "energy_above_hull_meV_per_atom": 45, "magnetic_order": "none"}, "notes_on_the_results": {"notes": ["The free electrons' plasma energy is 3.68 eV (5.2 along a, 2.7 along b and 2.5 along c). The plasmon is given for light polarised along a, where the crystal conducts best. With the transitions between bands, the lowest plasmon lies at 9.87 eV, where that polarisation's ε₁ rises through zero and ε₂, with the free electrons' part, is 0.37.", "Up to 8 eV, the mean ε₂ of the transitions between bands has local peaks of 30 at 1.0 eV and 20 at 2.1 eV. For light polarised along a, the ε₂ of the transitions between bands is already over 1 at 0.3 eV, the lowest energy that is looked at, so no onset is given. A clear window, in which it stays under 1 just above the plasmon, is looked for only where the plasmon lies under 5 eV.", "At 633 nm, by axis, ε is −0.84 + 12i along a, −0.92 + 24i along b and 4.5 + 21i along c. Depending on the polarisation, it reflects 46% along a, 58% along b and 51% along c, a contrast of 11 points by the unrounded values.", "The absorption of a small sphere of it in water has no strong, clear peak between 0.5 and 5 eV, but rises to 133 μm² per μm³ by 5 eV. The sphere's plasmon needs ε₁ near −3.5 and a small ε₂.", "From 0.38 eV to 2.13 eV, ε₁ is negative for one polarisation and positive for another. But to count as hyperbolic it has to be larger in size than ε₂ in both, and no such range is 0.05 eV wide. Within that stretch it comes nearest at 0.57 eV, where ε is −64 + 31i along a, 22 + 27i along b and 22 + 29i along c.", "The remaining notes are on the crystal's structure and ground state.", "Another structure of this formula, one from Alexandria in space group P4/mmm, lies 16 meV per atom below the crystal."]}, "run_times": {"this_property": ["r²SCAN single point with independent-particle optics (4 atoms, 420 k-points, 210-point k-mesh for the optics, 72 bands, k·p interpolation between the k-points): 56 s on 4 vCPUs (Intel Xeon)."]}}